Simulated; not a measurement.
{"formula": "Ba2SmMoO6", "space_group": "P-1", "property": "magnetic ordering temperature, exchange couplings and magnons", "method": {"name": "r²SCAN+U (U = 2.7 eV on Mo) fit to collinear orders' energies, with a classical Monte Carlo", "program": "Our DFT code and UppASD 6.0.2", "known_error": "On oxides and fluorides with a U it was mostly too low, and came within a quarter of the measured ordering temperature for 7 of 9 in our first test but only 1 of 11 in a second, where it gave 0.1 to 2 times the measured one, and it was far too high for a ferromagnetic iodide."}, "notes": ["The couplings are from the energies of collinear orders, with the relaxed crystal held. 21 runs were made, in cells of up to 40 atoms. The k-meshes have 32 to 64 points.", "The Curie–Weiss temperature is much rougher than an ordering temperature, and can have the wrong sign where couplings compete.", "A coupling's neighbours are the number of such pairs that an atom of its first site has, on average.", "With the same couplings, quantum spins S would have mean-field and Curie–Weiss temperatures (S + 1)/S times as large as these classical ones.", "With a U the couplings and magnons may still be too strong. Classical spins order too low, which can hide that in the temperature.", "The remaining notes are on the crystal's structure and ground state.", "Sm is calculated as trivalent, with its 4f electrons held in the core, so their moment and levels are left out. Its PAW file is pslibrary's, regenerated with an added f projector that was set by agreement with VASP.", "Sm's empty 4f level may really lie below the conduction band, and narrow the gap.", "The gap in r²SCAN+U may be too narrow, but a U on Mo or W can also open a gap in a crystal that is really a metal.", "r²SCAN+U can choose the wrong magnetic order, or give one to a crystal that really has none.", "A U can give moments to a compound with one d electron that really has none, as it does the metal SrVO₃, and VO₂, whose ions really pair.", "With a U, an order of the d orbitals can distort a crystal far more than it really does."], "caution": "Some of these results are doubtful; see the notes after them.", "structure": {"cell": {"a": 5.965, "b": 5.979, "c": 6.001, "alpha": 119.13, "beta": 119.22, "gamma": 91.1}, "sites": [["Ba", "2i", 0.2486, 0.746, 0.496], ["Sm", "1a", 0, 0, 0], ["Mo", "1e", 0.5, 0.5, 0], ["O", "2i", 0.23, 0.6976, 0.0008], ["O", "2i", 0.2737, 0.2768, 0.5314], ["O", "2i", 0.3019, 0.2303, 0.9835]], "relaxed_in": "r²SCAN+U (U = 2.7 eV on Mo)", "starting_structure": "a measured one from the Crystallography Open Database"}, "values": {"neel_temperature_without_4f_moments_K": 31, "mean_field_temperature_without_4f_moments_K": 55, "curie_weiss_temperature_without_4f_moments_K": -52, "model_keeps_the_order": true, "magnon_bandwidth_meV": 30, "fastest_magnon_speed_km_per_s": 19, "mean_spins_with_what_they_induce_μB": {"Mo": 1.0}, "chief_couplings": [{"pair": "Mo–Mo", "distance_Å": 5.97, "neighbours": 2, "spins": "opposed", "J_meV": 0.06}, {"pair": "Mo–Mo", "distance_Å": 5.97, "neighbours": 2, "spins": "opposed", "J_meV": -0.05}, {"pair": "Mo–Mo", "distance_Å": 6.0, "neighbours": 4, "spins": "parallel", "J_meV": 0.23}, {"pair": "Mo–Mo", "distance_Å": 6.06, "neighbours": 4, "spins": "opposed", "J_meV": -3.45}, {"pair": "Mo–Mo", "distance_Å": 8.36, "neighbours": 2, "spins": "parallel", "J_meV": -0.14}, {"pair": "Mo–Mo", "distance_Å": 8.53, "neighbours": 2, "spins": "parallel", "J_meV": -0.13}]}, "ground_state": {"method": "r²SCAN+U", "program": "our DFT code", "energy_above_hull_meV_per_atom": 0, "magnetic_order_without_4f_moments": "antiferromagnetic"}, "notes_on_the_results": {"notes": ["They are fitted to E = −Σ J e·e over pairs of unit vectors, so a positive J favours parallel spins. There are 8 couplings, out to 8.5 Å, which take in those of longer bonds. The fit misses the energies by 0.02 meV per spin, where those energies span 15 meV per spin. The 4f spins of Sm are left out, since those electrons are held in the core. So these results are for the other spins alone. In the real crystal the 4f spins couple to those, which can change the order, its temperature and its magnons, most where the other spins' own couplings are weak.", "All of one atom's couplings add up to: Mo +14.1 meV. In such a sum each counts as positive where it favours this order. In the model, parallel spins lie 14 meV per spin above this order, with the structure held.", "Cooled in UppASD, the model ends in a spiral or canted state, 0.01 meV per spin below this order. That gain is only 0.1% of the cooled state's energy. In that state the Mo–Mo pairs at 6.00 Å that are parallel in this order have a mean cosine of +0.84, and the Mo–Mo pairs at 8.36 Å that are parallel in this order have a mean cosine of +0.42. That is so near to this order that it counts as the same.", "The magnons are from linear spin-wave theory without anisotropy. The long waves' speed in the slowest direction couldn't be settled.", "The remaining notes are on the crystal's structure and ground state.", "The crystal's relaxation began in space group Fm-3m with 10 atoms in the primitive cell, and didn't keep that symmetry."]}, "run_times": {"this_property": ["Our DFT code, r²SCAN+U single point, 21 runs (spin-polarised): from 19 s (20 atoms, 64 k-points) to 58 s (40 atoms, 36 k-points) on 16 vCPUs (AMD EPYC), summing to 16 min.", "UppASD, classical Heisenberg Monte Carlo temperature scan with the model's ground state and spin waves (2 spins and 16 couplings per cell, supercells of some thousands of spins): 57 s on 16 vCPUs (AMD EPYC).", "Together these used 4.5 vCPU-hours."]}}